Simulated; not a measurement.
{"formula": "CaAs2S4", "space_group": "P1", "property": "Raman spectrum", "method": {"name": "harmonic modes at Γ, from force constants by displacements in r²SCAN+rVV10, and Born charges and Raman tensors by perturbation theory in r²SCAN, with Placzek's formula for a powder's areas at 532 nm and 300 K, off resonance", "program": "The DFT code, with our own scripts for the modes, their symmetries and their areas", "known_error": "In our tests on 40 insulators, half of 110 measured Raman lines were met within 1.4%, and nine in ten within 7%; the line of largest area was the one that is measured strongest in 8 of 10 crystals (whose spectra we took from memory), and no efficiency was set against a measured one."}, "notes": ["Strongest means of largest area. Widths aren't calculated, and a narrow line may stand taller.", "Only a few kinds of bond are examined in naming a mode's motion, so it may also stretch others.", "Stability away from Γ wasn't calculated.", "The remaining notes are on the crystal's structure and ground state.", "The gap in r²SCAN+rVV10 is typically 20 to 30% too narrow, by our tests."], "caution": "Some of these results are doubtful; see the notes after them.", "values": {"lines_allowed_by_symmetry": 18, "strongest_line_cm-1": 272, "strongest_line_percent_of_area": 22, "strongest_line_efficiency_1e-9_per_cm_per_sr": 7400, "total_efficiency_1e-9_per_cm_per_sr": 33000, "lines": [{"frequency_cm-1": 71, "symmetry": "A", "area_percent_of_strongest": 23, "kinetic_energy_and_motion": "As 48%, S 43%"}, {"frequency_cm-1": 101, "symmetry": "A", "area_percent_of_strongest": 3, "kinetic_energy_and_motion": "S 46%, Ca 27%, As 26%"}, {"frequency_cm-1": 107, "symmetry": "A", "area_percent_of_strongest": 12, "kinetic_energy_and_motion": "Ca 52%, S 24%, As 23%"}, {"frequency_cm-1": 115, "symmetry": "A", "area_percent_of_strongest": 33, "kinetic_energy_and_motion": "As 60%, S 33%"}, {"frequency_cm-1": 121, "symmetry": "A", "area_percent_of_strongest": 15, "kinetic_energy_and_motion": "S 45%, As 29%, Ca 26%"}, {"frequency_cm-1": 128, "symmetry": "A", "area_percent_of_strongest": 8, "kinetic_energy_and_motion": "S 67%, As 25%"}, {"frequency_cm-1": 134, "symmetry": "A", "area_percent_of_strongest": 8, "kinetic_energy_and_motion": "Ca 54%, S 25%, As 21%"}, {"frequency_cm-1": 172, "symmetry": "A", "area_percent_of_strongest": 9, "kinetic_energy_and_motion": "S 48%, As 48%"}, {"frequency_cm-1": 184, "symmetry": "A", "area_percent_of_strongest": 4, "kinetic_energy_and_motion": "S 78%"}, {"frequency_cm-1": 198, "symmetry": "A", "area_percent_of_strongest": 7, "kinetic_energy_and_motion": "S 76%"}, {"frequency_cm-1": 242, "symmetry": "A", "area_percent_of_strongest": 28, "kinetic_energy_and_motion": "S 74%, As 18%; stretches As–S"}, {"frequency_cm-1": 257, "symmetry": "A", "area_percent_of_strongest": 57, "kinetic_energy_and_motion": "S 74%"}, {"frequency_cm-1": 272, "symmetry": "A", "area_percent_of_strongest": 100, "kinetic_energy_and_motion": "S 67%, As 27%; stretches As–S"}, {"frequency_cm-1": 286, "symmetry": "A", "area_percent_of_strongest": 37, "kinetic_energy_and_motion": "S 72%, As 15%; stretches As–S"}, {"frequency_cm-1": 291, "symmetry": "A", "area_percent_of_strongest": 36, "kinetic_energy_and_motion": "S 83%; stretches As–S"}, {"frequency_cm-1": 338, "symmetry": "A", "area_percent_of_strongest": 25, "kinetic_energy_and_motion": "S 73%, As 26%; stretches As–S"}, {"frequency_cm-1": 374, "symmetry": "A", "area_percent_of_strongest": 28, "kinetic_energy_and_motion": "S 76%, As 24%; stretches As–S"}, {"frequency_cm-1": 413, "symmetry": "A", "area_percent_of_strongest": 17, "kinetic_energy_and_motion": "S 74%, As 26%; stretches As–S"}], "optical_modes_by_where_symmetry_allows_them": {"Raman and infrared": "18A"}, "mean_electronic_permittivity": 7.25}, "structure": {"cell": {"a": 5.497, "b": 5.642, "c": 5.742, "alpha": 103.72, "beta": 107.04, "gamma": 91.25}, "sites": [["Ca", "1a", 0, 0, 0], ["As", "1a", 0.2275, 0.7159, 0.5678], ["As", "1a", 0.5769, 0.5596, 0.1315], ["S", "1a", 0.1615, 0.0894, 0.5517], ["S", "1a", 0.5259, 0.9359, 0.0791], ["S", "1a", 0.638, 0.6235, 0.5507], ["S", "1a", 0.9973, 0.5243, 0.1238]], "relaxed_in": "r²SCAN+rVV10", "starting_structure": "a calculated one from the Alexandria database"}, "ground_state": {"method": "r²SCAN+rVV10", "program": "dft", "energy_above_hull_meV_per_atom": 77, "magnetic_order": "none"}, "notes_on_the_results": {"notes": ["In the vibration at 272 cm⁻¹, with the largest move of an atom taken as 0.1 Å, the first-order changes of length include −0.03 to +0.13 Å for As–S (2.16 to 2.45 Å long, and changing most at 2.34) and −0.09 to +0.10 Å for Ca–S (2.80 to 3.10 Å long, and changing most at 2.84).", "For the three strongest lines, the sites with at least 15% of the kinetic energy are: S4 (35%) and S3 (17%) in the A line at 272 cm⁻¹; S4 (63%) in the A line at 257 cm⁻¹; S3 (38%) and S2 (27%) in the A line at 286 cm⁻¹. An element's sites are numbered in the structure's order.", "With a least direct gap of only 1.49 eV in r²SCAN+rVV10, the Raman strengths are rough, and in our test a gap of 1.2 eV gave ZnO the wrong strongest line. They grow fast as a gap narrows, so any error in the gap shows in them, and a laser of 2.33 eV that is near the real gap, or above it, gives other strengths, by resonance.", "Polar modes are given at their transverse frequencies, with only the Raman area that is scattered within about 15 cm⁻¹ of those. Their longitudinal and oblique waves scatter at other frequencies, up to 431 cm⁻¹, and are left out of the lines, the total and the shares."]}, "run_times": {"this_property": ["r²SCAN+rVV10 finite-difference Γ-point phonons with their ground state (7 atoms, 144 k-points): 3.5 min on 16 vCPUs (Intel Xeon).", "r²SCAN DFPT permittivity and Born charges with their ground state (7 atoms, 144 k-points, 336-point k-mesh for the density and further k-points of its own for the field's response): 2.2 min on 16 vCPUs (Intel Xeon).", "r²SCAN DFPT Raman tensors and χ⁽²⁾ with their ground state (7 atoms, 80 k-points, 448-point k-mesh for the density and further k-points of its own for the field's response): 16 min on 16 vCPUs (Intel Xeon).", "Together these used 5.7 vCPU-hours."]}}